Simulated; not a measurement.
{"step": "SiH2I2* → SiH2I* + I*", "covered_by": "CO*, 6 in the cell, or 5.7 a nm²", "face": "δ-Ni₂Si(100)", "about": "Part of a network of reactions for the thermal atomic layer deposition of Ni2Si on itself. The slab was cut from the crystal at rev-vdW-DF2's lattice (a = 5.016, b = 3.715, c = 7.040 Å), and is 6.9 Å thick, with its lowest 44% of atoms held and Ni outermost. In rev-vdW-DF2 it had the lowest surface energy, by only 1 to 3%, of 57 endings of 9 low-index faces that aren't polar, each in its smallest cell, at chemical potentials midway between those of the film's equilibria with its two neighbouring solids. In rev-vdW-DF2's tests of this slab with Cl, CO and an adatom, a finer k-mesh than the energies' moved an energy of adsorption by up to 0.007 eV (0.5%), a wider cell (where the site was the same) by 0.009 eV (0.7%), and more held layers by 0.07 eV (5.0%), where the percentages are of those energies' mean size. The film is taken to be this form of the crystal, though it may grow in another, or be amorphous.", "method": "Plane-wave PAW DFT in our DFT code. rev-vdW-DF2 made the structures and vibrations, from starts that learned potentials proposed, and r²SCAN+rVV10, optB88-vdW and RPBE are single points on those structures. optB88-vdW is close kin to rev-vdW-DF2, so their agreement shows little. RPBE has no dispersion, so it binds large fragments too weakly, to the slab and to each other. A star marks what is adsorbed. Energies are electronic, with no zero-point energy unless they say so. PET-MAD ran with D3 dispersion. The slab is Ni48Si24, with its lowest 32 atoms held, in a cell of 1.05 nm² by 25 Å, with a dipole correction. Its k-mesh is 2×2 shifted for structures and 3×3 for energies, which are extrapolated from a Gaussian smearing of 0.2 eV. Each energy had a search for lower electronic states. rev-vdW-DF2's also tested for a magnet, and the other methods have spin only where it found one. In a bond or a structure the slab's atoms are marked (s) and the layer's (l), and z is from the slab's highest atom under the layer alone. Atoms count as bonded within 1.22 times the sum of their covalent radii plus 0.1 Å, and hollows of different stacking aren't told apart. Wavenumbers are with the slab held still, so by the reduced mass the stretch of a bond to one of its atoms is too low, by up to about half where that atom is much the lighter. The layer is held still too, so the stretch of a heavy atom's bond to one of its light atoms can be several times too low. The layer's copies are spectators, and whatever the equation names is added to them. Every structure has that same count, which stay whole on the slab but are arranged anew, and its energy is taken against the layer alone, as its own search arranged it, which needn't be the lowest way. What is added can squeeze the spectators into the rest of a small cell, which can cost more than on a wide face at this coverage. Only a metal atom that is added, bare or in a complex, may bond to spectators, and not if one of its ligands is their like. Any other bond to one counts as another species, and so as another step. Whether such a layer would form, or last at a process's temperature, isn't tested here. Each reactant and product is at its lowest found, in a cell of its own with the whole layer. But SiH2I2* was sought by landing the free molecule, so a lower form may lie behind a barrier. A path may pass through such a form, and the values still count from the given one.", "the_layer_alone_in_rev-vdW-DF2": {"copies_by_their_bonds": {"C to 1 Ni": 6}}, "search": "The learned potential PET-MAD began 18 scans and 40 guesses with the bonds half made, tried tops in 64 further arrangements of the spectators, and refined the lowest. DFT tried 3 of its lowest paths, and a lower one may exist. Moves between sites, of the spectators too, are taken to be faster than the step.", "known_errors": ["Against 15 barriers of small molecules on Ru, Rh, Ir and NiAl, derived from measurements (three are those of functionals that match molecular beams, one of them RPBE), the mean absolute error was 0.41 eV (46% of the mean size) in rev-vdW-DF2, 0.50 (55%) in r²SCAN+rVV10, 0.35 (39%) in optB88-vdW and 0.16 (18%) in RPBE. On average rev-vdW-DF2 put the 7 from the gas 0.56 eV (77%) too low, the 5 splittings on the surface 0.29 eV (31%) too low and the 3 recombinations 0.28 eV (22%) too high. In rev-vdW-DF2, 29 differences between them of over 0.2 eV (0.87 on average) were 58% off, and 86% had the right sign. So rev-vdW-DF2 missed our pass mark (0.2 eV and 25%, with differences under 50% off and 85% right in sign). RPBE met it. Trends between faces are barely tested. No measured case had a halogen, a precursor or a large ligand, or was on Mo or a silicide.", "That check is of clean faces. Among spectators only two values were checked, water's binding among O on Ru and CO's barrier to burning among O on Rh (with 0.44 of a layer, against the measured 0.5), and the mean absolute error was 0.18 eV (20% of the mean size) in rev-vdW-DF2, 0.33 (37%) in r²SCAN+rVV10, 0.18 (21%) in optB88-vdW and 0.27 (30%) in RPBE. These are too few for a pass.", "A lower arrangement may exist. A fragment that is no step's reactant has seldom had such a start.", "Of 161 random states and tops on covered faces, a search twice as long from another seed found one lower by over 0.1 eV for 29 (18%), by 1.12 eV at most, and only a higher one for 25. It found one for 1 of the 2 that had none.", "In 14 random cases with no spin in the narrower cells, VASP's r²SCAN+rVV10 gave the saddles' heights over their two ends within 0.008 eV of this program's on average (1.0% of their mean size), and 0.04 eV at worst."], "outcome": "The top is a saddle that was converged on DFT's forces, with a negative curvature along its mode. DFT relaxations from its two sides gave the structures before and after it. Those could stop at 0.05 eV/Å, so either may be a shelf and no true minimum.", "top_above_the_reactants_eV": {"covered": {"rev-vdW-DF2": 0.51, "r²SCAN+rVV10": 0.54, "optB88-vdW": 0.48, "RPBE": 0.63, "range": "0.15 eV, 28% of their mean size (0.06 eV without RPBE)"}, "clean": {"rev-vdW-DF2": 0.3, "r²SCAN+rVV10": 0.34, "optB88-vdW": 0.27, "RPBE": 0.26}}, "top_above_the_free_molecule_eV": {"covered": {"rev-vdW-DF2": -1.14, "r²SCAN+rVV10": -1.38, "optB88-vdW": -1.18, "RPBE": 0.54, "range": "1.92 eV, 181% of their mean size (0.24 eV without RPBE)", "signs": "differ, but only by RPBE's"}, "clean": {"rev-vdW-DF2": -2.34, "r²SCAN+rVV10": -2.51, "optB88-vdW": -2.25, "RPBE": -1.08}}, "top_above_the_products_eV": {"covered": {"rev-vdW-DF2": 1.18, "r²SCAN+rVV10": 1.2, "optB88-vdW": 1.16, "RPBE": 1.24, "range": "0.08 eV, 7% of their mean size (0.04 eV without RPBE)"}, "clean": {"rev-vdW-DF2": 1.3, "r²SCAN+rVV10": 1.58, "optB88-vdW": 1.15, "RPBE": 1.29}}, "reaction_energy_eV": {"covered": {"rev-vdW-DF2": -0.67, "r²SCAN+rVV10": -0.66, "optB88-vdW": -0.68, "RPBE": -0.61, "range": "0.07 eV, 11% of their mean size (0.02 eV without RPBE)", "signs": "agree"}}, "rise_of_the_top_from_the_clean_face_eV": {"rev-vdW-DF2": 1.19, "r²SCAN+rVV10": 1.14, "optB88-vdW": 1.07, "RPBE": 1.63, "range": "0.56 eV, 45% of their mean size (0.12 eV without RPBE)", "signs": "agree"}, "entrance": "PET-MAD pressed the molecule through the layer onto the slab and lifted it off in several ways, and DFT relaxed only the highest point of the lowest one or two, with the height of its centre held and springs that keep its bonds from stretching far, which can raise it. A point whose layer then moved by over 0.8 Å is passed over, so the easiest way in may be lower. It lay 2.7 Å from the slab, and at -0.34 eV against the free molecule in rev-vdW-DF2. So no clear barrier over the gas was seen, but the potential may hide one further in. In rev-vdW-DF2 it takes 0.9 eV/Å to hold it there, so it's on a steep slope, and the top lies elsewhere. The layer moved by up to 0.6 Å in that relaxation, so a point further in may lie higher.", "rates": {"about": "By transition-state theory, at kT/h over the highest in free energy of the top and the two sides, with no tunnelling, diffusion or count of equivalent paths. Where two fragments meet, a constant is per site, and is to be multiplied by both coverages. The adsorbate's atoms vibrate harmonically on a rigid slab, with imaginary modes and those under 50 cm⁻¹ raised to that, which understates the entropy of what is loosely bound. They leave out the layer's own vibrations and the entropy of its arrangements.", "°C": [200, 300, 400], "forward": {"rev-vdW-DF2_zero_point_change_to_the_top_eV": 0.0, "rev-vdW-DF2_prefactor_over_the_top_at_300_°C_per_s": "6.5e+12", "log10_rate_constant_per_s": {"rev-vdW-DF2": [7.4, 8.3, 9.0], "r²SCAN+rVV10": [7.0, 8.1, 8.8], "optB88-vdW": [7.6, 8.6, 9.2], "RPBE": [6.1, 7.3, 8.1], "range": [1.5, 1.3, 1.1], "range_without_RPBE": [0.6, 0.5, 0.4]}}, "backward": {"rev-vdW-DF2_zero_point_change_to_the_top_eV": -0.02, "rev-vdW-DF2_prefactor_over_the_top_at_300_°C_per_s": "4.5e+12", "log10_rate_constant_per_s": {"rev-vdW-DF2": [0.3, 2.5, 4.0], "r²SCAN+rVV10": [0.0, 2.3, 3.8], "optB88-vdW": [0.5, 2.6, 4.1], "RPBE": [-0.3, 2.0, 3.6], "range": [0.8, 0.6, 0.5], "range_without_RPBE": [0.5, 0.3, 0.3]}}, "from_the_gas": {"about": "Of an ideal gas that is trapped at every collision, and then either leaves or takes this step, on 15 sites a nm². It assumes a free way to where the path begins, which may be a ready hole in the layer, so the real chance may be orders of magnitude lower.", "collisions_per_site_and_s_at_10_Pa": [4800.0, 4400.0, 4000.0], "log10_chance_per_collision_if_the_way_in_is_free": {"rev-vdW-DF2": [0.0, 0.0, 0.0], "r²SCAN+rVV10": [0.0, 0.0, 0.0], "optB88-vdW": [0.0, 0.0, 0.0], "RPBE": [-10.9, -9.7, -8.8], "range": [10.9, 9.7, 8.8], "range_without_RPBE": [0.0, 0.0, 0.0]}}}, "in_rev-vdW-DF2": {"apart": {"SiH2I2*": "Si to 2 Ni; H to 1 Ni; I to 1 Ni", "I*": "I to 2 Ni", "SiH2I*": "Si to 2 Ni; I to 1 Ni"}, "along_the_path": {"before": {"eV_against_the_top_on_the_structures_mesh": -0.47, "parting_Si2–I5_Å": 2.9, "bonded": "Si to 2 Ni; H to 1 Ni; I to 1 Ni"}, "top": {"eV_against_the_top_on_the_structures_mesh": 0.0, "parting_Si2–I5_Å": 3.51, "bonded": "Si to 2 Ni; I to 1 Ni and 1 Si"}, "after": {"eV_against_the_top_on_the_structures_mesh": -0.14, "parting_Si2–I5_Å": 4.03, "bonded": "Si to 1 Ni; I to 1 Ni and 1 Si"}}, "at_the_top": {"bonds_to_the_slab_Å": {"Si2–Ni(s)": [2.37, 2.52], "I5–Ni(s)": [2.51], "I5–Si(s)": [2.77]}, "own_bonds_Å": {"I1–Si2": 2.48, "Si2–H3": 1.49, "Si2–H4": 1.51}, "bader_charge_e": -0.18, "bader_charges_e": {"I1": -0.48, "Si2": 1.75, "H3": -0.62, "H4": -0.6, "I5": -0.22}, "work_function_eV": {"the_layer_alone": 5.7, "with_it": 5.72}, "wavenumbers_cm-1": "124i 32 38 41 69 80 130 191 338 354 617 698 875 2017 2153", "to_the_nearest_spectators_Å": ["I5–C(l) 3.34", "Si2–C(l) 3.54", "I1–C(l) 3.62"], "structure_Å": "I1 0.00 0.00 3.40; Si2 1.21 -1.30 1.68; H3 1.57 -2.60 2.33; H4 2.53 -0.56 1.63; I5 -1.58 -3.41 1.96; Ni(s) 1.25 -0.59 -0.58; Ni(s) -0.40 -2.34 0.03; Si(s) -2.04 -4.04 -0.70; C(l) -3.83 -5.80 1.31; C(l) 4.30 -3.01 1.35; C(l) -1.51 2.55 1.33"}}, "doubts": ["Some of these results are doubtful; see the notes after them."], "notes_on_the_results": {"doubts": ["On PET-MAD 19 of 56 starts of SiH2I2* broke up, so it may split where it reaches the slab, as most of those starts put it in a ready hole in the layer. Its state is only the lowest that stayed whole.", "In rev-vdW-DF2 2 of 5 starts of SiH2I2* on the clean face didn't stay as they were. The lowest of those became SiHI2* + H*, 0.02 eV below the given state, which may be short-lived.", "On PET-MAD 56 of 112 starts of SiH2I2* on the clean face broke up, so it may split as it lands. Its state is only the lowest that stayed whole.", "SiH2I* on the clean face has a pose 0.11 eV lower in rev-vdW-DF2 that counts as broken, though its Si–I distance is only 3.35 Å, so its energy depends on where a bond is taken to end.", "In rev-vdW-DF2 1 of 6 starts of SiH2I* on the clean face didn't stay as they were. The lowest of those became SiH2* + I*, 0.11 eV below the given state, which may be short-lived."]}, "run_times": ["a search for a fragment's layers with the learned potential PET-MAD (112 atoms): 4,357 s on 16 vCPUs (AMD EPYC).", "anneals by molecular dynamics, and relaxations with a learned potential, and not DFT (84 atoms): 110 s on one shared H100.", "relaxations with a learned potential, and not DFT (84 atoms): 2 s on one shared H100.", "rev-vdW-DF2 relaxation of a slab in our DFT code, 5 runs (84 atoms): 111 to 280 s each on 16 vCPUs (AMD EPYC, Intel Xeon).", "rev-vdW-DF2 single point on a slab in our DFT code, with a search for lower electronic states, 4 runs (84 to 89 atoms): 28 to 431 s each on 16 vCPUs (AMD EPYC).", "a search for a fragment's poses with the learned potential PET-MAD (77 atoms): 854 s on 16 vCPUs (Intel Xeon).", "a search for a step's saddles with the learned potential PET-MAD, 2 runs (77 to 89 atoms): 779 to 2,663 s each on 16 vCPUs (AMD EPYC, Intel Xeon).", "a search for a fragment's poses among spectators with the learned potential PET-MAD (89 atoms): 989 s on 16 vCPUs (AMD EPYC).", "rev-vdW-DF2 search for a saddle and its ends in our DFT code, with the learned potential PET-MAD choosing the steps (89 atoms): 2,745 s on 16 vCPUs (Intel Xeon).", "r²SCAN+rVV10 single point on a slab in our DFT code, with a search for lower electronic states, 2 runs (84 to 89 atoms): 224 to 256 s each on 16 vCPUs (Intel Xeon).", "optB88-vdW single point on a slab in our DFT code, with a search for lower electronic states, 2 runs (84 to 89 atoms): 83 to 115 s each on 16 vCPUs (Intel Xeon).", "RPBE single point on a slab in our DFT code, with a search for lower electronic states, 2 runs (84 to 89 atoms): 32 to 63 s each on 16 vCPUs (AMD EPYC, Intel Xeon).", "rev-vdW-DF2 force constants of an adsorbate by finite differences in our DFT code (89 atoms): 1,260 s on 16 vCPUs (Intel Xeon)."]}